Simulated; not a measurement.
{"formula": "La2MnPd3As4", "space_group": "P-4m2", "property": "plasma frequency and Fermi velocity", "method": {"name": "r²SCAN", "program": "The DFT code and BoltzTraP2 26.3.1", "known_error": "In our tests on 28 metals, its plasma frequencies missed the measured ones by 13% in the median and were mostly too high, most of all in the magnets Fe and FeSn, at 1.7 and 2.6 times the measured."}, "notes": ["BoltzTraP2 interpolated the bands from 6875 irreducible k-points. The sums over the Fermi surface are at 300 K, without spin–orbit coupling. The plasma frequency is Drude's, unscreened. All electrons are taken to have one mean free path λ, which isn't calculated. Correlations that make electrons heavier are left out.", "These are the figures of the magnetic order that is given, and can change much with that order.", "The remaining notes are on the crystal's structure and ground state.", "r²SCAN can give a metal moments that are too large, or that the real one lacks, and can choose the wrong order."], "values": {"plasma_frequency_eV": 2.83, "rms_fermi_velocity_1e5_m_per_s": 4.0, "resistivity_times_mean_free_path_1e-16_ohm_m2": 28.1, "lowest_plasma_frequency_eV": 1.73, "highest_plasma_frequency_eV": 3.25, "resistivity_times_mean_free_path_along_best_axis_1e-16_ohm_m2": 22.3, "resistivity_times_mean_free_path_along_worst_axis_1e-16_ohm_m2": 58.2}, "structure": {"cell": {"a": 4.416, "c": 10.185}, "sites": [["La", "2g", 0, 0.5, 0.2586], ["Mn", "1a", 0, 0, 0], ["Pd", "1b", 0.5, 0.5, 0], ["Pd", "2g", 0, 0.5, 0.6182], ["As", "1c", 0.5, 0.5, 0.5], ["As", "1d", 0, 0, 0.5], ["As", "2g", 0, 0.5, 0.8653]], "relaxed_in": "r²SCAN", "starting_structure": "a calculated one from the Alexandria database"}, "ground_state": {"method": "r²SCAN", "program": "dft", "energy_above_hull_meV_per_atom": 34, "magnetic_order": "antiferromagnetic"}, "notes_on_the_results": {"notes": ["The plasma frequency is 3.25 eV in the ab plane and 1.73 along c, with a root mean square of 2.83. On their own k-mesh, these sums have 0.38 states per eV and atom at the Fermi level.", "The resistivity times λ is 22.3 × 10⁻¹⁶ Ω m² in the ab plane and 58.2 along c, with a harmonic mean of 28.1."]}, "run_times": {"this_property": ["r²SCAN single point with band energies, 34 runs (20 atoms, 243 k-points, spin-polarised): from 65 s (bands at 30 k-points) to 5.9 min (bands at 430 k-points) on 16 vCPUs (AMD EPYC), summing to 2.6 h.", "BoltzTraP2, band interpolation and Boltzmann transport, 6 runs (20 atoms, 16 bands): from 3 s (30 irreducible k-points) to 51 s (2,310 irreducible k-points) on 4 vCPUs (AMD EPYC), summing to 82 s.", "BoltzTraP2, band interpolation and Boltzmann transport (20 atoms, 16 bands, 6,875 irreducible k-points): 7.6 min on 32 vCPUs (AMD EPYC).", "Together these used 46 vCPU-hours."]}}